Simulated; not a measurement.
{"title": "A matched pair for the selective deposition of Mo: Mo(PhEt)₂, with no inhibitor, on Mo(110) and on Ta₂O₅", "precursor": "Mo(PhEt)₂ [bis(ethylbenzene)molybdenum]", "co-reactant": "H₂ [hydrogen]", "series": ["Selective deposition: each precursor, with no inhibitor, on two surfaces. The first is bare Mo(110), and the second is amorphous Ta₂O₅ with 4.7 OH per nm²", "Selective deposition: Mo(PhEt)₂ [bis(ethylbenzene)molybdenum], with no inhibitor, on two surfaces. The first is bare Mo(110), and the second is each member in turn"], "method": "Plane-wave PAW DFT, on periodic slabs. Learned potentials quenched any glass and proposed the poses and paths, and r²SCAN+rVV10 refined the lowest, so it gives the structures, bond lengths and charges. The other functionals' energies are single points on those structures, with hybrids only where the slab has a gap. A lower pose or path may exist, and only a few sorts of first reaction were searched.", "known_errors": "Such calculations failed our test of whether they predict a measured selectivity. A kinetic rule, which we fixed beforehand, turned their energies into a call of growth on one surface, on the other, or with no selectivity. It was right for 22 of 50 published cases (44%), where always saying “no selectivity” is right for 25. Of the 25 selective cases it got 6 and had 3 backwards, and it called 9 of the other 25 selective. Where all the functionals agreed it was right for 19 of 38. On 24 further cases it got 11, as does that same guess. This tests the slabs, the energies and that rule together, and says nothing of any one energy's accuracy. The simpler comparisons of rates that are given here weren't tested themselves, and neither they nor the methods' agreement should be read as a forecast of whether or where a film grows. Each surface is one small, ideal patch, which is taken to stay as it is. A rate is that of the most reactive site that was found, however scarce, so a face with few such sites can seem as reactive as one with many. Steps, grain boundaries, dirt, later reactions, the precursor's decomposition in the gas and the growth of nuclei are left out, so a ratio of first steps' rates isn't a film's selectivity. This method's transition states missed our check against measurements: r²SCAN+rVV10 put 18 of 19, mostly of small molecules on silicon and metals, lower against the gas than experiments do, and was off by 0.38 eV on average (76% of their mean size, or 3.7 decades in a rate at 250 °C), and rev-vdW-DF2 by 0.30 eV (59%). A second check judged r²SCAN+rVV10's mean errors by pass marks that we fixed beforehand. Its measurements are mostly of small molecules, and its desorptions mostly of weakly bound ones, near 200 K. The 55 free-energy barriers to desorption from metals were 22% off, mostly too high, which passes, but is no better than guessing one value for all (rev-vdW-DF2 was 30% off, mostly too low, and misses). Without Au and Ag r²SCAN+rVV10's error is 32%, which would miss. The 31 on bare oxides and graphite were 18% off, which passes (rev-vdW-DF2 was 29% off, and misses). The 20 prefactors of desorption were 1.5 decades off, mostly too high, which only just passes, but is no better than guessing one value for all. The 16 free-energy barriers to a first reaction on metals were 26% off, mostly too low, which misses (rev-vdW-DF2 was 26% off, mostly too low, and misses). The 14 free-energy barriers to a layer's decomposition on metals were 51% off, mostly too high, which misses, and is no better than guessing one value for all (rev-vdW-DF2 was 50% off, and misses). The worst was four times too high, in a perfect layer that left its fragments no free site, and 3 more layers gave no value. The 10 chances that a precursor reacts at a collision were 4.2 decades off, too high in 8, which misses, and is no better than guessing one value for all (rev-vdW-DF2 was 4.0 decades off, too high in 8, and misses). About half of those references are our estimates from the dose that saturates a face, whereas the calculation is for its best site. The 12 chances that H₂ or CH₄ reacts at a collision with a metal were 1.6 decades off, too high in 12, which passes (rev-vdW-DF2 was 1.0 decades off, too high in 10, and passes). The 43 full layers' densities were 27% off, which misses. On metals the outcome was right for 42 of 43 molecules that react on heating, and 18 of 27 that leave whole, which misses. Another 5 of its slowest cases hadn't ended. No rate was checked for a precursor of Mo, Ru or Hf, on a native oxide, or for any precursor on a layer. The Ta₂O₅ slab isn't in its lowest form. The values here count from the slab as it was prepared, unless they say otherwise.", "definitions": "Energies are electronic ones, in eV, with no zero-point term. A binding energy, a top and a reaction energy count from the surface and the molecule apart, and are negative where they lie lower. A reaction's top is its highest saddle, or what stands in for one, and its products may lie higher still. Its barrier is that top above the whole molecule's bound state, as it's given. No barrier was searched between that state and the gas or a path's start, so the desorption barrier is taken as the binding's size. A reaction's values are those of the site where its path was followed, and its product may lie lower at another. A table of the fastest reaction's rates takes each method's own fastest at each temperature. A star marks what is bound to the surface, and ·H a molecule or ligand that has taken up a hydrogen.", "rates": {"about": "Rates are by transition-state theory, from each named method's energies on r²SCAN+rVV10's structures, with a value for each temperature. The spread is the range of the methods' logarithms. rev-vdW-DF2 and optB88-vdW are close kin, so their agreement shows little. Gases are ideal, with their translation, rigid rotation, symmetry number and spin. Calculated vibrations are r²SCAN+rVV10's harmonic ones, of the whole molecule and of the surface's light atoms that it engages. A small imaginary one counts as real, and any under 50 cm⁻¹ is raised to that. Estimated vibrations come from a rule of ours, which turns a gas's rigid motions into soft vibrations and is fitted to calculated ones, so their prefactors are only typical ones. On 919 calculated states, most of them outside that fit, it misses the free energy's thermal part by 12% on average (about 13-fold in a rate at 280 °C), and by far more with bulky ligands, so it's shifted to match a like calculated state where there is one. Where H₂ meets a precursor's fragment, the estimate for a top or an added product is instead the median of the like calculated ones, which misses those by 7% on average. Every site is taken to cover 0.2 nm², to match the calculated one, to ignore its neighbours and to trap each molecule that strikes it while it's empty. Desorption follows from that by detailed balance. “At once” marks a constant over kT/h, about 10¹³ s⁻¹, where this theory fails and no spread is given. A reaction's rate is how fast an unreacted site is converted for good, if that were its only reaction. A product can fall back until its by-product leaves, or until a further step uses it up, which is assumed to take a second. Only the time that a site spends unreacted is counted, so a rate can exceed that step's. An H atom that splits off an arriving molecule on a metal is assumed not to return. The rate includes the wait for a molecule, so it can't exceed the collisions, and methods that all reach that limit may still differ on the barrier. Tunnelling, other conformers and a weakly bound molecule's free gliding are left out, so the spread isn't the whole error. These are single steps on an ideal face, and not rates of growth.", "celsius": [150, 250, 350], "pressures_Pa": {"precursor": 10, "co-reactant": 100}}, "surfaces": {"Mo(110)": {"is": "bare Mo(110)", "work_function_eV": {"r²SCAN+rVV10": 4.74}}, "Ta₂O₅": {"is": "amorphous Ta₂O₅ with 4.7 OH per nm²", "note": "This is one patch of 1.3 nm² of one glass, whose sites differ from each other and from other patches'.", "slab's_band_edges_from_the_vacuum_eV": {"r²SCAN+rVV10": {"highest_filled": -6.63, "lowest_empty": -2.87}, "HSE06-D3(BJ)": {"highest_filled": -7.41, "lowest_empty": -2.54}}}}, "co_reactant_on_the_clean_surface": {"Mo(110)": {"cell": "1.12 nm², 64 atoms before the gas, 3×3 k-points and 510 eV", "whole_molecule": {"shortest_distances_Å": {"its H to the face's Mo": 1.88}, "its_most_stretched_bond": "H–H, by 17%", "bader_charge_of_the_bound_molecule_e": -0.17, "binding_energy_eV": {"r²SCAN+rVV10": -0.5, "rev-vdW-DF2": -0.4, "optB88-vdW": -0.35, "spread": "0.15 eV (30%)"}, "vibrations": "calculated", "desorption": {"log10_prefactor_per_second_at_250_C": 14.5, "log10_rate_constant_per_second": {"r²SCAN+rVV10": [9.2, 10.2, 10.9], "rev-vdW-DF2": [10.3, 11.1, 11.7], "optB88-vdW": [10.9, 11.6, 12.1], "spread": [1.7, 1.4, 1.2]}}}, "fastest_reaction_by_r²SCAN+rVV10_at_250_C": {"equation": "H₂ → H* + H*", "sort": "scission of its H–H bond", "lengths_at_its_top_Å": {"H–H, parting": 1.06}, "bader_charge_of_the_gas's_atoms_at_its_end_e": -0.98, "barrier_eV": {"r²SCAN+rVV10": 0.05, "rev-vdW-DF2": 0.07, "optB88-vdW": 0.08, "spread": "0.03 eV"}, "top_eV": {"r²SCAN+rVV10": -0.45, "rev-vdW-DF2": -0.34, "optB88-vdW": -0.27, "spread": "0.18 eV (40%)"}, "reaction_energy_eV": {"r²SCAN+rVV10": -1.62, "rev-vdW-DF2": -1.41, "optB88-vdW": -1.33, "spread": "0.29 eV (18%)"}, "vibrations": "calculated"}, "log10_rate_of_the_fastest_reaction_per_site_per_second": {"r²SCAN+rVV10": [6.3, 6.2, 6.2], "rev-vdW-DF2": [6.3, 6.2, 6.1], "optB88-vdW": [6.2, 6.2, 6.1], "spread": [0.1, 0.0, 0.1]}}}, "comparison": {"about": "These are calculated steps on ideal slabs, and no forecast of whether or where a film grows, even where the methods agree. A rule that we built on such steps called 22 of 50 published cases of selective deposition rightly (44%), where always saying “no selectivity” gets 25. What follows comes from the same states as the rates above. The precursor's uptake is how often an empty site gains it for at least a second. Where the bound molecule stays that long, every collision is assumed to count, less any that a calculated saddle before that state turns back. Otherwise it's the collisions times the chance of its likeliest reaction that leaves its central atom there. It has a range where a product can fall back or carry that atom off, or where the whole molecule, if it ignored its neighbours, would fill most sites but leaves within a second, as the further step that uses that state up takes a second or no time. Where r²SCAN+rVV10 has a by-product leave within that second, its calculated exit is the further step, and gives no range.", "log10_of_the_precursor's_uptake_on_Mo(110)_over_that_on_Ta₂O₅": {"r²SCAN+rVV10": ["0.0 to 10.5", "5.6 to 12.2", "5.6 to 13.3"], "rev-vdW-DF2": ["7.4 to 13.0", "7.1 to 14.2", "6.9 to 15.0"], "optB88-vdW": ["0.0 to 7.4", "2.8 to 9.7", "3.3 to 11.2"], "spread": [7.4, 3.8]}, "at_250_C": "By r²SCAN+rVV10, on Mo(110) the precursor binds by 4.0 eV and stays, and is assumed to be taken up at every collision, which is an upper limit, as any barrier on its way in is left out. On Mo(110) its bound state already has a bond far longer than in the gas, and so is partly reacted. On Ta₂O₅ the precursor is taken up by reacting (O–H* + Mo(PhEt)₂ → O–Mo(PhEt)(PhEt·H)*), at about 10^-8 s⁻¹, or at about 10^-1 s⁻¹ if that product, which can fall back, is used up at once. On Ta₂O₅ that reaction may have an easier way than the one that is given, so the rate may be too low. Its calculated uptake is at least tenfold faster on Mo(110) by all 3 methods."}}